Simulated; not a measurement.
{"formula": "RbHgAsCl6", "space_group": "P312", "property": "orbital make-up of the electronic states", "method": {"name": "r²SCAN+rVV10, with Löwdin's projections of the states", "program": "our DFT code", "known_error": "In our tests on 61 crystals, our DFT code and VASP agreed within 0.05 eV on a centre and 1 point on a share nine times in ten, but another choice of orbitals often changes a share by 10 to 60% of itself, and typically moves a centre by 0.1 eV, or by 0.3 for an early metal's d and 0.7 for a metal's p."}, "notes": ["Our DFT code projects the states on free atoms' orbitals, made orthogonal by Löwdin's method, and our own script averages over energy, so counts and shares are approximate.", "A shell's centre is the mean energy of the middle 80% of its filled states, over all its element's atoms, and its marks are the means around their 10% and 90% points. Its count includes its share of the bonds, so a formally empty shell has one too.", "Energies are from the valence-band top, and states are counted down to −17 eV. A shell may have gaps between its marks, so its centre is a mean and needn't be a level. Weight in a distant band can pull a mark far out, and the centre too.", "The shares of the highest filled and the lowest empty state are means over any states that are degenerate with them. Those within 0.3 eV can differ, since a flatter band nearby can outweigh that state.", "These states are calculated without spin–orbit coupling, which would split Hg 5d and Rb 4p.", "The remaining notes are on the crystal's structure and ground state.", "The gap of a halide in r²SCAN+rVV10 is typically 25 to 35% too narrow, by our tests."], "caution": "Some of these results are doubtful; see the notes after them.", "values": {"filled_shells": {"Rb 4p": {"electrons_per_atom": 6.0, "centre_eV": -8.98, "lower_mark_eV": -9.0, "upper_mark_eV": -8.9}, "Hg 5d": {"electrons_per_atom": 10.0, "centre_eV": -5.34, "lower_mark_eV": -5.7, "upper_mark_eV": -3.3}, "As 4s": {"electrons_per_atom": 2.0, "centre_eV": -8.87, "lower_mark_eV": -14.8, "upper_mark_eV": -0.1}, "As 4p": {"electrons_per_atom": 2.2, "centre_eV": null, "lower_mark_eV": null, "upper_mark_eV": -3.6}, "Cl 3p": {"electrons_per_atom": 5.5, "centre_eV": -1.9, "lower_mark_eV": -4.3, "upper_mark_eV": -0.5}}, "shares_within_0.3_eV_of_the_valence_band_top_percent": {"Cl 3p": 78, "As 4s": 19, "Hg 5d": 1, "the rest": 2}, "shares_within_0.3_eV_of_the_conduction_band_bottom_percent": {"Cl 3p": 33, "As 4p": 1, "the rest": 66}, "shares_of_the_highest_filled_state_percent": {"Cl 3p": 78, "As 4s": 20, "Hg 5d": 1, "the rest": 1}, "shares_of_the_lowest_empty_state_percent": {"Cl 3p": 29, "the rest": 71}}, "structure": {"cell": {"a": 6.731, "c": 7.035}, "sites": [["Rb", "1a", 0, 0, 0], ["Hg", "1d", "1/3", "2/3", 0.5], ["As", "1f", "2/3", "1/3", 0.5], ["Cl", "6l", 0.3811, 0.0184, 0.2898]], "relaxed_in": "r²SCAN+rVV10", "starting_structure": "a calculated one from the Alexandria database"}, "ground_state": {"method": "r²SCAN+rVV10", "program": "our DFT code", "energy_above_hull_meV_per_atom": 86, "magnetic_order": "none"}, "notes_on_the_results": {"notes": ["Part of As 4p lies far down, among the s bands, which pull its lower mark down to −14.4 eV, and can pull its centre too, which comes out at −5.09 eV, so neither is given as a value.", "The highest energy at which Rb 4p holds most of the states is −8.84 eV, and the next band begins 3.10 eV above that.", "The rest of the states lies in shells that aren't named, such as most elements' outer s, or in no orbital, as between the atoms. At the conduction-band bottom it is so large that the named shells are a poor description. Most metals' empty p shells aren't projected on, so their neighbours' counts and shares take in part of that weight."]}, "run_times": {"this_property": ["Our DFT code, r²SCAN+rVV10 single point with density of states (9 atoms, 100 k-points, 800-point k-mesh for the density of states): 23 s on 16 vCPUs (Intel Xeon)."]}}